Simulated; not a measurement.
{"material": "GaN with Li on 12.5% of the cation sites and Hf on 25% of the cation sites, stress-free", "series": ["GaN with 6 Li on cation sites and 12 X on cation sites, in a cell of 48 formula units, stress-free: the element X changes", "GaN with n Li on cation sites and 2n Hf on cation sites, in a cell of 48 formula units, stress-free: the number n changes"], "method": "Plane-wave PAW DFT in our DFT code, with static nuclei, in a neutral periodic cell of 48 formula units, Ga30Hf12Li6N48. Structures were searched with the learned potential PET-MAD, which also proposed the steps, and relaxed on r²SCAN+rVV10's forces at the k-point (¼, ¼, ¼). Values in r²SCAN, PBEsol and LDA are each relaxed again in that functional, on its own lattice, and HSE06's are single points on the r²SCAN+rVV10 structures. Energies, gaps and charges are taken on four k-points that include Γ, after a search for lower electronic states, which also tries spin in the main method, and in the others if the gap is narrow. A gap is between the last filled and the first empty level there, a defect's included. The smooth cutoff is centred at 570 eV, or 510 eV in HSE06. The cell's size and c/a are free, and it keeps its hexagonal or cubic shape. The cations are in one fixed quasi-random arrangement. Coordinations are Hoppe's effective ones, with their weighted bond lengths. The layered structure is the wurtzite's own cell, relaxed with each column's mean buckling held at zero, so it needn't be a minimum. Rock salt and zinc blende have a quasi-random arrangement of their own. Two cells' levels are lined up by the mean electrostatic potential at their N atoms. There is no vibrational, surface or interface energy.", "known_errors": ["The checks against measurements give mean differences, for r²SCAN+rVV10 unless another method is named. Our marks were set beforehand. A value's is in brackets, and changes between compositions or stresses have to be within 50% of their size, with 80% going the right way.", "The lattice constant a, against AlScN and GaScN films: 0.8% off on 13 values (mark 1%); the changes are 31% off; 9 of 9 go the right way. This met our marks.", "The ratio c/a, against AlScN, AlBN, GaScN and ZnMgO films: 0.9% off on 20 values (mark 1.5%); the changes are 33% off; 12 of 12 go the right way. This met our marks.", "The HSE06 gap, against AlScN, AlBN, AlYN and ZnMgO films: 12% off on 13 values (mark 10%); the changes are 39% off; 7 of 8 go the right way. This missed our marks.", "The dopant's share past which rock salt is lower than wurtzite, against where it first appears in films: 33% off on 4 values (mark 25%). This missed our marks. It's 49% against 35 to 40% in AlScN, 37% against 58% in ZnMgO, and 19% against 30% in AlCrN.", "Other dopants weren't checked, nor the effects of vacancies or strain.", "VASP's r²SCAN+rVV10 differs by 1% on 7 energies (of 339 meV per formula unit on average).", "In undoped crystals, on 33 energies (of 350 meV per formula unit on average), the differences from the RPA are 3% for r²SCAN+rVV10, 5% for r²SCAN, 9% for PBEsol, 6% for LDA and 4% for HSE06.", "A doped cell's stress-free phases are searched twice, the second time harder. So a lower form may remain.", "Another quasi-random arrangement of the dopants changed 36 energies between phases by 5% on average, and 27 meV per formula unit at most."], "energy_over_the_wurtzite_phase_meV_per_formula_unit": {"layered hexagonal (held flat)": {"r²SCAN+rVV10": 145.3, "r²SCAN": 154.6, "PBEsol": 131.7, "LDA": 133.8, "HSE06": 147.5, "methods_agree_on_the_sign": "yes"}, "rock salt": {"r²SCAN+rVV10": 270.9, "r²SCAN": 314.6, "PBEsol": 249.5, "LDA": 246.6, "HSE06": 312.2, "methods_agree_on_the_sign": "yes"}, "zinc blende": {"r²SCAN+rVV10": 101.2, "r²SCAN": 99.7, "PBEsol": 94.6, "LDA": 97.6, "HSE06": 108.3, "methods_agree_on_the_sign": "yes"}}, "lowest_of_these": {"r²SCAN+rVV10": "wurtzite", "r²SCAN": "wurtzite", "PBEsol": "wurtzite", "LDA": "wurtzite", "HSE06": "wurtzite"}, "changes": {"from": "GaN, stress-free", "the layered hexagonal (held flat) phase's energy over the wurtzite phase's, in meV per formula unit": {"r²SCAN+rVV10": -344.9, "r²SCAN": -340.8, "PBEsol": -336.4, "LDA": -353.2, "HSE06": -342.2, "methods_agree_on_the_sign": "yes"}, "the rock salt phase's energy over the wurtzite phase's, in meV per formula unit": {"r²SCAN+rVV10": -620.4, "r²SCAN": -632.5, "PBEsol": -611.0, "LDA": -634.0, "HSE06": -642.9, "methods_agree_on_the_sign": "yes"}, "the zinc blende phase's energy over the wurtzite phase's, in meV per formula unit": {"r²SCAN+rVV10": 87.5, "r²SCAN": 85.7, "PBEsol": 83.0, "LDA": 86.8, "HSE06": 89.4, "methods_agree_on_the_sign": "yes"}, "the wurtzite phase's gap, in eV": {"r²SCAN+rVV10": -0.38, "r²SCAN": -0.42, "PBEsol": -0.32, "LDA": -0.42, "HSE06": -0.49, "methods_agree_on_the_sign": "yes"}, "the wurtzite phase's last filled and first empty levels, in eV": {"HSE06": [0.18, -0.32]}}, "phases": {"wurtzite": {"search": "PET-MAD relaxed 51 starts, of which 51 kept this phase, and r²SCAN+rVV10 refined 2.", "r²SCAN+rVV10": {"a_A": 3.315, "c_A": 5.113, "c_over_a": 1.542, "mean_u": 0.3928, "least_and_most_buckling_of_a_column_A": [0.34, 0.64], "volume_per_cation_site_A3": 24.33, "by_element": {"Ga": {"coordination": 3.9, "bond_A": 1.956, "bader_charge_e": 1.65}, "Li": {"coordination": 3.8, "bond_A": 2.082, "bader_charge_e": 0.88}, "Hf": {"coordination": 4.0, "bond_A": 2.044, "bader_charge_e": 2.33}, "N": {"coordination": 3.9, "bond_A": 1.989, "bader_charge_e": -1.72}}}, "r²SCAN": {"a_A": 3.32, "c_A": 5.144}, "PBEsol": {"a_A": 3.319, "c_A": 5.115}, "LDA": {"a_A": 3.29, "c_A": 5.056}, "gap_eV": {"r²SCAN+rVV10": 1.99, "r²SCAN": 1.94, "PBEsol": 1.57, "LDA": 1.71, "HSE06": 2.77}}, "layered hexagonal (held flat)": {"r²SCAN+rVV10": {"a_A": 3.445, "c_A": 4.576, "c_over_a": 1.328, "mean_u": 0.5, "least_and_most_buckling_of_a_column_A": [0.0, 0.0], "volume_per_cation_site_A3": 23.52, "by_element": {"Ga": {"coordination": 3.9, "bond_A": 1.983, "bader_charge_e": 1.68}, "Li": {"coordination": 4.3, "bond_A": 2.138, "bader_charge_e": 0.88}, "Hf": {"coordination": 4.5, "bond_A": 2.086, "bader_charge_e": 2.36}, "N": {"coordination": 4.0, "bond_A": 2.024, "bader_charge_e": -1.75}}}, "r²SCAN": {"a_A": 3.449, "c_A": 4.603}, "PBEsol": {"a_A": 3.451, "c_A": 4.573}, "LDA": {"a_A": 3.42, "c_A": 4.53}, "gap_eV": {"r²SCAN+rVV10": 1.81, "r²SCAN": 1.81, "PBEsol": 1.38, "LDA": 1.53, "HSE06": 2.56}, "last_filled_and_first_empty_levels'_shifts_from_the_wurtzite_phase_eV": {"HSE06": [0.22, 0.01]}}, "rock salt": {"search": "PET-MAD relaxed 51 starts, of which 51 kept this phase, and r²SCAN+rVV10 refined 2.", "r²SCAN+rVV10": {"a_A": 4.37, "volume_per_cation_site_A3": 20.86, "by_element": {"Ga": {"coordination": 4.7, "bond_A": 2.055, "bader_charge_e": 1.68}, "Li": {"coordination": 5.3, "bond_A": 2.239, "bader_charge_e": 0.89}, "Hf": {"coordination": 5.8, "bond_A": 2.181, "bader_charge_e": 2.44}, "N": {"coordination": 5.0, "bond_A": 2.109, "bader_charge_e": -1.77}}}, "r²SCAN": {"a_A": 4.398}, "PBEsol": {"a_A": 4.373}, "LDA": {"a_A": 4.335}, "gap_eV": {"r²SCAN+rVV10": 2.03, "r²SCAN": 2.14, "PBEsol": 1.63, "LDA": 1.59, "HSE06": 2.72}, "last_filled_and_first_empty_levels'_shifts_from_the_wurtzite_phase_eV": {"HSE06": [-0.19, -0.24]}}, "zinc blende": {"search": "PET-MAD relaxed 51 starts, of which 50 kept this phase, and r²SCAN+rVV10 refined 2.", "r²SCAN+rVV10": {"a_A": 4.614, "volume_per_cation_site_A3": 24.56, "by_element": {"Ga": {"coordination": 3.8, "bond_A": 1.952, "bader_charge_e": 1.62}, "Li": {"coordination": 3.7, "bond_A": 2.054, "bader_charge_e": 0.88}, "Hf": {"coordination": 3.9, "bond_A": 2.04, "bader_charge_e": 2.3}, "N": {"coordination": 3.9, "bond_A": 1.989, "bader_charge_e": -1.7}}}, "r²SCAN": {"a_A": 4.626}, "PBEsol": {"a_A": 4.618}, "LDA": {"a_A": 4.574}, "gap_eV": {"r²SCAN+rVV10": 1.24, "r²SCAN": 1.25, "PBEsol": 0.86, "LDA": 0.94, "HSE06": 1.94}, "last_filled_and_first_empty_levels'_shifts_from_the_wurtzite_phase_eV": {"HSE06": [0.61, -0.22]}}}, "r²SCAN+rVV10_structure_of_the_wurtzite_phase": {"cell_A": [[9.946, 0.0, 0.0], [0.0, 11.485, 0.0], [0.0, 0.0, 10.225]], "fractional_positions": {"Ga": "0.0006 0.0091 0.0142; 0.1652 0.2434 0.0010; 0.9972 0.0044 0.4969; 0.1522 0.2475 0.5089; 0.0001 0.1672 0.7498; 0.1668 0.4091 0.7484; 0.0065 0.6808 0.2613; 0.1557 0.9128 0.2528; 0.9928 0.5028 0.5082; 0.0013 0.6714 0.7368; 0.1599 0.9181 0.7448; 0.3300 0.1671 0.2561; 0.5043 0.4131 0.2588; 0.5048 0.2477 0.5075; 0.3376 0.5044 0.0157; 0.5005 0.7388 0.0311; 0.5027 0.9208 0.2494; 0.5003 0.9060 0.7448; 0.8359 0.2464 0.0066; 0.6708 0.1646 0.2593; 0.6737 0.0019 0.5063; 0.8382 0.2448 0.5048; 0.6718 0.1656 0.7449; 0.8298 0.4119 0.7469; 0.6598 0.5027 0.0045; 0.8394 0.9163 0.2575; 0.6756 0.5029 0.5030; 0.8358 0.7458 0.4990; 0.6668 0.6735 0.7475; 0.8406 0.9171 0.7426", "Li": "0.9985 0.1598 0.2565; 0.1663 0.7507 0.5118; 0.3291 0.1694 0.7471; 0.3270 0.6777 0.2483; 0.3386 0.6710 0.7362; 0.6696 0.6664 0.2533", "Hf": "0.1602 0.4084 0.2395; 0.9959 0.4921 0.9782; 0.1734 0.7494 0.9710; 0.3341 0.0020 0.9943; 0.5007 0.2537 0.0012; 0.3284 0.0051 0.5047; 0.4984 0.4212 0.7404; 0.3263 0.5005 0.4845; 0.5076 0.7491 0.4711; 0.6711 0.9977 0.9946; 0.8265 0.4176 0.2512; 0.8315 0.7500 0.0067", "N": "0.9961 0.9954 0.1964; 0.1735 0.2417 0.1882; 0.9955 0.1663 0.4512; 0.1456 0.4118 0.4396; 0.9985 0.0035 0.6920; 0.1549 0.2523 0.6961; 0.9975 0.1696 0.9439; 0.1781 0.4115 0.9501; 0.9934 0.5066 0.1776; 0.1527 0.7577 0.1760; 0.9946 0.6598 0.4482; 0.1596 0.9266 0.4417; 0.9973 0.4988 0.7064; 0.1618 0.7542 0.7402; 0.9923 0.6611 0.9386; 0.1584 0.9316 0.9432; 0.3337 0.0036 0.1976; 0.5018 0.2448 0.2021; 0.3310 0.1817 0.4484; 0.5129 0.4133 0.4530; 0.3344 0.9901 0.7029; 0.5136 0.2503 0.6985; 0.3328 0.1719 0.9485; 0.4963 0.4241 0.9434; 0.3387 0.4843 0.2078; 0.5061 0.7620 0.2144; 0.3343 0.6658 0.4495; 0.5075 0.9338 0.4417; 0.3212 0.4890 0.6832; 0.5182 0.7543 0.6770; 0.3481 0.6596 0.9594; 0.5035 0.9047 0.9427; 0.6709 0.0037 0.1937; 0.8211 0.2509 0.1919; 0.6693 0.1660 0.4493; 0.8329 0.4115 0.4531; 0.6697 0.9996 0.7011; 0.8328 0.2492 0.6968; 0.6722 0.1684 0.9402; 0.8169 0.4086 0.9423; 0.6561 0.4918 0.1896; 0.8411 0.7542 0.1987; 0.6800 0.6578 0.4478; 0.8317 0.9152 0.4483; 0.6766 0.5063 0.6956; 0.8354 0.7521 0.6965; 0.6609 0.6625 0.9449; 0.8449 0.9201 0.9383"}}, "run_times": ["one phase's search with PET-MAD, and its r²SCAN+rVV10 relaxations in our DFT code, 6 runs (96 atoms): 159 to 295 s each on 8 vCPUs (AMD EPYC, AMD EPYC 9755).", "one route's r²SCAN+rVV10 relaxations and elastic bands in our DFT code, with starts and steps from PET-MAD (96 atoms): 784 s on 8 vCPUs (AMD EPYC 9755).", "r²SCAN+rVV10 single points in our DFT code, with a search for lower electronic states and Bader charges (96 atoms): 1,332 s on 8 vCPUs (AMD EPYC 9755).", "the phases, bands and saddle relaxed again in r²SCAN, in our DFT code, with steps from PET-MAD (96 atoms): 1,021 s on 8 vCPUs (AMD EPYC 9755).", "r²SCAN single points in our DFT code, with a search for lower electronic states (96 atoms): 495 s on 8 vCPUs (AMD EPYC 9755).", "the phases, bands and saddle relaxed again in PBEsol, in our DFT code, with steps from PET-MAD (96 atoms): 538 s on 8 vCPUs (AMD EPYC 9755).", "PBEsol single points in our DFT code, with a search for lower electronic states (96 atoms): 146 s on 8 vCPUs (AMD EPYC 9755).", "the phases, bands and saddle relaxed again in LDA, in our DFT code, with steps from PET-MAD (96 atoms): 539 s on 8 vCPUs (AMD EPYC 9755).", "LDA single points in our DFT code, with a search for lower electronic states (96 atoms): 156 s on 8 vCPUs (AMD EPYC 9755).", "HSE06 single points in our DFT code, with a search for lower electronic states (96 atoms): 72 s on one H100."]}